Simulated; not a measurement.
{"formula": "LaPt2AlSi", "space_group": "P4/nmm", "property": "barrier to an atom's migration", "of": {"atom": "Pt", "mechanism": "interstitial", "path": "the easiest that leads in all three directions"}, "method": {"name": "r²SCAN in a supercell, on paths from nudged elastic bands in the learned potential PET-MAD", "program": "The DFT code, with UPET 0.3.1 and ASE 3.30 for the paths", "known_error": ""}, "notes": ["The barrier is the least energy, above the lowest form of one isolated interstitial, at which the hops that were found join into one network in three directions. The energy to make the interstitial, its binding to other defects, and zero-point motion are left out.", "The supercell has 80 atoms and repeats every 12.1 Å, with the crystal's lattice held. The interstitial is neutral, since the crystal is a metal.", "The potential's own figures and the hops' lengths come from structures that the learned potential PET-MAD relaxed and DFT didn't. The potential was trained on r²SCAN.", "An element's sites are numbered in the order in which the structure lists them.", "The search follows a limited number of forms and hops, and can miss a lower path.", "Fixed settings of the search for hops, unless a run says otherwise: BFGS relaxes the defect's forms to 0.015 eV/Å or for 150 steps, whichever comes first. Each hop is first relaxed halfway along, in up to 5 of the roomiest ways past the atoms in between. Only hops that may bear on a barrier, and a few more, get a band, by one of those ways. Another way gets one only if its middle lies below that band's top, so a lower way can be missed. A band starts with 5 to 9 images between its ends, and has springs of 1 eV/Å² and the improved tangent. FIRE moves it to 0.3 eV/Å or for 25 steps, and then, with its top image climbing and looser limits for the others, to 0.04 eV/Å or for 80 steps. A band that passes a resting place is split there. A top image that hasn't settled is then moved on its own, by BFGS. A hop is given up if its ends relax to other places, if over 0.12 eV/Å is left on its top image, or if an atom jumps over 2.2 Å between images. In a larger cell BFGS relaxes each form and saddle to 0.01 eV/Å or for 110 steps, with a saddle kept from moving along its unstable mode, or along its band if none is found. It counts as lost there if its fastest atom's distance to one of its 4 nearest neighbours changes by over 0.3 Å. Any band still running 120 minutes into the search is stopped, and so is any relaxation at 180 minutes.", "Fixed settings of the denser bands in PET-MAD: up to 12 hops that still have no saddle, and may decide the easiest path or the barrier that was asked for, get such bands from two starts, and keep the lower. Those have 7 to 35 images between their ends, whatever number the run has set, and springs of 5 eV/Å². FIRE moves them whole for up to 250 steps, and only then do their top images climb, by BFGS. They are given up 220 minutes into the search, and in this potential the search's other two limits on time are 180 minutes longer than usual.", "Fixed settings of DFT's correction of a hop: it takes up to 10 quasi-Newton steps, which start from the potential's force constants and move no atom over 0.2 Å. They end once the next is predicted to change the energy by under 0.02 eV, or 0.06 after the last that is allowed, and that change is added. A saddle whose first forces reach 0.15 eV/Å (rms) is also tested by a step off it, if any step is left.", "The values leave out spin–orbit coupling."], "caution": "Some of these results are doubtful; see the notes after them.", "structure": {"origin_choice": 2, "cell": {"a": 4.295, "c": 10.225}, "sites": [["La", "2c", 0.25, 0.25, 0.2476], ["Pt", "2a", 0.75, 0.25, 0], ["Pt", "2c", 0.25, 0.25, 0.638], ["Al", "2b", 0.75, 0.25, 0.5], ["Si", "2c", 0.25, 0.25, 0.875]], "relaxed_in": "r²SCAN", "starting_structure": "a calculated one from the Open Quantum Materials Database"}, "values": {"barrier_in_all_three_directions_eV": 1.53, "hops_calculated_in_DFT": [{"between": "form A and form A", "atoms_move_by_Å": [2.62, 1.37, 1.37], "saddle_above_the_lowest_form_eV": 1.53}, {"between": "form A and form A", "atoms_move_in_step": false, "atoms_move_by_Å": [2.58, 1.37, 1.37], "saddle_above_the_lowest_form_eV": 1.56}], "neighbours_of_the_atom_that_moves_farthest": {"at_the_limiting_saddle": "2 Al at 2.30 to 2.34 Å, 1 La at 2.55 Å and 2 Pt at 2.56 to 2.78 Å", "nearest_other_atom_there": "Al at 3.19 Å", "nearest_Al_there_had_they_not_moved": "1.76 to 1.93 Å"}, "by_the_learned_potential_alone": {"barrier_in_all_three_directions_without_size_correction_eV": 1.63, "energies_along_the_limiting_hop_without_size_correction_eV": [0.01, 0.41, 1.07, 1.63, 1.03, 0.16, 0.01], "limiting_hop_bows_by_Å": 1.0}}, "ground_state": {"method": "r²SCAN", "program": "dft", "energy_above_hull_meV_per_atom": 0, "magnetic_order": "none"}, "notes_on_the_results": {"notes": ["As the potential relaxes it in this supercell, without DFT, the interstitial can rest in several forms. Form A is a pair of Pt atoms 2.50 Å apart, in place of one on a site of Pt2. Form B, which is 0.36 eV higher, is at (0.25, 0.75, 0.24), with 2 Si at 2.48 Å, 1 Al at 2.54 Å, 2 La at 2.63 Å and 3 Pt at 2.69 Å. Form C, which is 0.57 eV higher, is at (0.06, 0.06, 0.90), with 1 Si at 2.19 Å, 3 Pt at 2.59 to 2.78 Å and 1 La at 2.66 Å (1 atom of Si has moved 1.1 Å). Form D, which is 0.61 eV higher, is at (0.17, 0.17, 0.00), with 1 Si at 2.20 Å, 4 Pt at 2.54 to 2.82 Å and 1 La at 2.72 Å.", "The path also needs 2 other kinds of hop, with lower saddles, which this calculation left to the potential. As the potential relaxes it, form D has equivalent places 0.7 Å apart, which the search counts as one. No saddle was sought for the step between them, so if the path needs that step, the barrier may be higher.", "The barrier isn't corrected for the strain between the defect and its periodic copies, which is often worth 0.1 eV. The potential's correction, from a cell of 320 atoms (17.2 Å), wasn't applied, since its energies shift there against each other by up to 0.21 eV, which is more than strain would explain, so the cell's size may matter more than usual. With the larger cell's energies, the potential's own barrier would go from 1.63 to 1.49 eV. No elastic band was run there, and its forms and saddles were only relaxed again, so one of them may have turned into another.", "On the potential's interstitial and saddle, r²SCAN found forces of 0.17 eV/Å (rms). Relaxing them in r²SCAN moved atoms by up to 0.18 Å. That took 2 steps for the interstitial and 2 steps for the saddle.", "Of 40 candidate hops, the potential has a finished band for 31. The search dropped 6 of the 40 beforehand, for lying over about 5 eV halfway or for sliding to another resting place. With no correction for the cell's size, it has the limiting hop's top at 1.63 eV. The lowest hops that this calculation left to the potential are one from form A to form A, of 1.06 Å in the ab plane, with its top at 0.02 eV; one from form A to form A, in which the interstitial only turns in place, 2 atoms moving by 1.50 and 0.98 Å, at 0.05 eV; one from form A to form B, in which 2 atoms move together, by 1.45 and 1.13 Å, at 0.42 eV. Those with no finished band include one from form C to form C, of 2.14 Å, whose roughly relaxed middle lies at 0.78 eV.", "No barrier is given for the easiest path, since what the learned potential takes for a saddle is, in DFT, lower than the place that it leads from, so the true saddle wasn't found.", "In the supercell the potential has 0.43 eV for the saddle that limits its own easiest path, and on the same structures, with no atom moved, a second potential, PET-OMat, has 0.33 eV."]}, "run_times": {"this_property": ["The learned potential PET-MAD, relaxations and nudged elastic bands for an interstitial's hops, then single points of the smaller cell in PET-OMat (81 atoms, at least 31 paths, minima and saddles relaxed again with 321 atoms): 1.8 h on 16 vCPUs (Intel Xeon).", "The learned potential PET-MAD, finite-difference Hessian to precondition DFT's steps, 3 runs (81 atoms): 60 to 80 s each on 4 vCPUs (Intel Xeon), summing to 3.4 min.", "r²SCAN single point, 13 runs (81 atoms, 36 k-points): 1.8 to 3.5 min each on 16 vCPUs, summing to 30 min.", "Together these used 36 vCPU-hours."]}}